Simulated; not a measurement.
{"formula": "FeCo2", "space_group": "P4/mmm", "property": "electric field gradients and quadrupole couplings", "method": {"name": "r²SCAN", "program": "dft", "known_error": "In our tests on 74 crystals, none a known magnet or with a U, 83 quadrupole couplings lay typically 10% from the measured ones, but small ones can be far off, and in four salts with nearly degenerate d orbitals Fe's Mössbauer splittings were mostly 1.6 to 3 times too large."}, "notes": ["The gradients are for atoms at rest. Vzz is the tensor's principal value of largest size. A coupling is the size of eQVzz/h, for the isotope's tabulated quadrupole moment Q (Stone, IAEA, INDC(NDS)-0833, 2021). A site's number counts its element's sites in the structure's order.", "The gradients are those of the magnetic state, whose order, uneven filling of the orbitals or slight distortion can give a site a gradient or an asymmetry that the structure's symmetry forbids. Where it makes a site's atoms differ, the largest is given. An NQR line leaves out the hyperfine field of that order, which would split it.", "The remaining notes are on the crystal's structure and ground state.", "r²SCAN puts the magnetic metals Cr, Fe and Co too low in energy beside many of their compounds, so one that has been made can seem unstable, most of all where that element is among its competing phases.", "r²SCAN can give a metal moments that are too large, or that the real one lacks, and can choose the wrong order."], "caution": "Some of these results are doubtful; see the notes after them.", "structure": {"cell": {"a": 2.822, "c": 8.485}, "sites": [["Fe", "2g", 0, 0, 0.332], ["Co", "1a", 0, 0, 0], ["Co", "1d", 0.5, 0.5, 0.5], ["Co", "2h", 0.5, 0.5, 0.1662]], "relaxed_in": "r²SCAN", "starting_structure": "a calculated one from the Alexandria database"}, "values": {"sites": {"Fe": {"Vzz_1e21_V_per_m2": 0.35, "asymmetry": 0.0}, "Co1": {"Vzz_1e21_V_per_m2": 0.59, "asymmetry": 0.0, "Vzz_axis": "along c", "isotope": "59Co", "quadrupole_coupling_size_MHz": 6.03, "highest_NQR_line_MHz": 1.29}, "Co2": {"Vzz_1e21_V_per_m2": 0.71, "asymmetry": 0.0, "Vzz_axis": "along c", "isotope": "59Co", "quadrupole_coupling_size_MHz": 7.23, "highest_NQR_line_MHz": 1.55}, "Co3": {"Vzz_1e21_V_per_m2": 0.34, "asymmetry": 0.0, "Vzz_axis": "along c", "isotope": "59Co", "quadrupole_coupling_size_MHz": 3.44, "highest_NQR_line_MHz": 0.737}}}, "ground_state": {"method": "r²SCAN", "program": "dft", "energy_above_hull_meV_per_atom": 11, "magnetic_order": "ferromagnetic"}, "notes_on_the_results": {"notes": ["At Co1, a coarser mesh of k-points changes the gradient by 12%.", "At Co3, a coarser mesh of k-points changes the gradient by 7%.", "By Löwdin's projections, Co1's d orbitals hold 7.72 electrons, and dxy + dx²−y² − (dxz + dyz)/2 − dz² is +0.02, with z along the axis of Vzz; Co2's d orbitals hold 7.79 electrons, and dxy + dx²−y² − (dxz + dyz)/2 − dz² is +0.02, with z along the axis of Vzz; Co3's d orbitals hold 7.75 electrons, and dxy + dx²−y² − (dxz + dyz)/2 − dz² is +0.01, with z along the axis of Vzz. These counts move charge from anions to cations, so they compare only between sites with like neighbours, and to about 0.03 electron. A positive imbalance makes Vzz more positive, but uneven p orbitals, which aren't counted, often outweigh it.", "At Fe, a coarser mesh of k-points may change the gradient by up to a quarter, or by 0.04 × 10²¹ V/m² where it is small."]}, "run_times": {"this_property": ["r²SCAN single point with electric field gradients, 2 runs (6 atoms, spin-polarised): 37 s (2,704 k-points) and 63 s (5,808 k-points) on 16 vCPUs (AMD EPYC).", "r²SCAN single point (6 atoms, 1,296 k-points, spin-polarised): 80 s on 4 vCPUs (AMD EPYC).", "Together these used 32 vCPU-minutes."]}}